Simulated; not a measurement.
{"formula": "GeSe2", "space_group": "Ibam", "property": "vacancy", "of": {"defect": "Ge vacancy", "charge": 0}, "method": {"name": "r²SCAN+rVV10 supercell, relaxed in a fixed cell", "program": "dft", "known_error": "In 25 pure metals the vacancy's energy was 0.3 eV from the measured one on average and up to 1.1 eV off, and five vacancies other than O's in compounds with a gap were 0.2 to 1.1 eV too low; no alloy or metallic compound was checked, and of magnetic compounds only two oxides, whose O vacancies were 0.3 and 0.9 eV too high."}, "notes": ["It is in a supercell of 72 atoms that repeats every 11.0 Å.", "In the compound the chemical potential of Ge is at most its element's, and wherever it is lower, the vacancy costs less by as much.", "Only the neutral defect was calculated, though in a crystal with a gap a charged one may cost less.", "The remaining notes are on the crystal's structure and ground state.", "The gap in r²SCAN+rVV10 is typically 20 to 30% too narrow, by our tests."], "caution": "Some of these results are doubtful; see the notes after them.", "values": {"formation_energy_with_its_atom_put_in_its_element_eV": 2.67, "element_as": "Ge (space group Fd-3m)", "change_of_net_moment_muB": 0.0}, "structure": {"cell": {"a": 6.254, "b": 9.082, "c": 6.135}, "sites": [["Ge", "4a", 0, 0, 0.25], ["Se", "8j", 0.2165, 0.1319, 0]], "relaxed_in": "r²SCAN+rVV10", "starting_structure": "a calculated one from the Alexandria database"}, "ground_state": {"method": "r²SCAN+rVV10", "program": "dft", "energy_above_hull_meV_per_atom": 40, "magnetic_order": "none"}, "notes_on_the_results": {"notes": ["With no atom moved, it would take 5.27 eV in a run without spin, and perhaps far less with spin.", "Relaxing moves the nearest atoms: 4 Se by 0.35 Å inwards. That counts only the distance from the site, and the whole move is up to 0.84 Å. The distances that shorten by 0.4 Å or more, to under 3.6 Å, are 2 Se–Se from 3.89 to 2.34 Å.", "The crystal's gap in r²SCAN+rVV10 is 1.15 eV, and the vacancy leaves no level deep in it, and no free electrons or holes.", "A learned potential (PET-OMat) gave DFT its first guess. It also pushed the atoms around this vacancy to look for other minima, and the lowest that it reached in that way led DFT to the form that counts. Such a search can miss a still lower one. Six further starting structures for DFT had a new bond or two between the vacancy's anions, or one anion moved into the empty site. Those gave no clearly lower form. Also relaxed: the same site from a starting structure with an anion in the empty site, 0.11 eV higher (its largest move is Se's 2.14 Å and its shortest new contact is Se–Se at 2.30 Å); the same site from its first guess, 0.72 eV higher (its largest move is Se's 0.57 Å, its shortest new contact is Se–Se at 2.51 Å and its highest filled level lies about 0.6 eV above the valence band); the same site from a starting structure with bonded anions, 0.75 eV higher (its largest move is Se's 0.92 Å and its shortest new contact is Se–Se at 2.40 Å); the same site from a starting structure with bonded anions, 0.99 eV higher.", "The remaining notes are on the crystal's structure and ground state.", "The crystal lies 40 meV per atom above another structure of this formula, one from the Materials Project in space group I-42d, whose strongest bonds, judged by their lengths, form a three-dimensional network."]}, "run_times": {"this_property": ["The learned potential PET-OMat, relaxations of a supercell with a vacancy (71 atoms, 1 defect position): 2.0 min on 16 vCPUs (AMD EPYC).", "r²SCAN+rVV10 relaxation in a fixed cell, 12 runs (3 k-points): from 27 s (72 atoms, 6 steps) to 2.5 min (71 atoms, spin-polarised, 11 steps) on 16 vCPUs (AMD EPYC), summing to 13 min.", "r²SCAN+rVV10 single point, 25 runs (71 atoms): from 17 s (3 k-points) to 1.8 min (16 k-points) on 16 vCPUs (AMD EPYC), summing to 20 min.", "r²SCAN+rVV10 single point, 2 runs (6 atoms): 5 s (36 k-points) and 10 s (192 k-points) on 4 vCPUs (AMD EPYC).", "Together these used 9.5 vCPU-hours.", "Its runs, timed or not, include those on the perfect crystal, but not any shared ones behind its element's energy."]}}